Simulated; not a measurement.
{"formula": "Ba2PtInO6", "space_group": "R-3m", "property": "orbital make-up of the electronic states", "method": {"name": "r²SCAN, with Löwdin's projections of the states", "program": "our DFT code", "known_error": "In our tests on 61 crystals, our DFT code and VASP agreed within 0.05 eV on a centre and 1 point on a share nine times in ten, but another choice of orbitals often changes a share by 10 to 60% of itself, and typically moves a centre by 0.1 eV, or by 0.3 for an early metal's d and 0.7 for a metal's p."}, "notes": ["Our DFT code projects the states on free atoms' orbitals, made orthogonal by Löwdin's method, and our own script averages over energy, so counts and shares are approximate.", "A shell's centre is the mean energy of the middle 80% of its filled states, over all its element's atoms, and its marks are the means around their 10% and 90% points. Its count includes its share of the bonds, so a formally empty shell has one too.", "What a shell has below the lowest energy that is counted, as in the 2s bands of N, O and F, is left out, so its count can be short.", "Energies are from the Fermi level, and states are counted down to −12 eV, or −17 for Ba 5p and In 5s. A shell may have gaps between its marks, so its centre is a mean and needn't be a level. Weight in a distant band can pull a mark far out, and the centre too.", "Densities of states are of both spins, and are converged to about 5%, except beside narrow peaks and in dips. Those at the Fermi level are averaged over about 0.1 eV, so beside a steep edge they take in its tail.", "The rest of the states lies in shells that aren't named, such as most elements' outer s, or in no orbital, as between the atoms. Most metals' empty p shells aren't projected on, so their neighbours' counts and shares take in part of that weight.", "The empty d shell of Ba is projected on for the shares, and not for the counts.", "The d shell of Ba is wide enough to take in part of the neighbours' states, so its weight at the Fermi level can be too high.", "These states are calculated without spin–orbit coupling, which would split Ba 5p, In 5p and Pt 5d.", "The remaining notes are on the crystal's structure and ground state.", "Without a U, r²SCAN can turn an insulating oxide or halide with moments into a metal.", "The magnetic orders were compared without spin–orbit coupling, which is strong on Pt, and can change which is lowest.", "r²SCAN can give a metal moments that are too large, or that the real one lacks, and can choose the wrong order."], "caution": "The crystal's structure or ground state is in some doubt; see the notes after the results.", "values": {"filled_shells": {"Ba 5p": {"electrons_per_atom": 5.9, "centre_eV": -11.37, "lower_mark_eV": -11.6, "upper_mark_eV": -10.7}, "Pt 5d": {"electrons_per_atom": 7.3, "centre_eV": -4.42, "lower_mark_eV": -6.4, "upper_mark_eV": -0.4}, "In 5s": {"electrons_per_atom": 0.5, "centre_eV": -5.77, "lower_mark_eV": -7.4, "upper_mark_eV": -1.5}, "In 5p": {"electrons_per_atom": 0.7, "centre_eV": -4.07, "lower_mark_eV": -8.5, "upper_mark_eV": -1.3}, "O 2p": {"electrons_per_atom": 5.0, "centre_eV": -2.56, "lower_mark_eV": -5.8, "upper_mark_eV": -0.8}}, "states_at_the_fermi_level_per_eV_per_atom": 0.48, "mean_states_per_eV_per_atom_in_ranges_from_the_fermi_level": {"−1.5 to 0 eV": 0.74, "−0.3 to 0 eV": 0.5, "0 to 0.3 eV": 0.34, "0 to 1.5 eV": 0.067}, "shares_at_the_fermi_level_percent": {"O 2p": 57, "Pt 5d": 36, "Ba 5d": 3, "In 5p": 1, "the rest": 3}, "states_at_the_fermi_level_per_eV_per_atom_of_its_element": {"Ba 5d": 0.074, "Pt 5d": 1.73, "In 5s": 0.002, "In 5p": 0.047, "O 2p": 0.46}}, "structure": {"cell": {"a": 5.875, "c": 29.692}, "sites": [["Ba", "6c", 0, 0, 0.1313], ["Ba", "6c", 0, 0, 0.2854], ["Pt", "3a", 0, 0, 0], ["Pt", "3b", 0, 0, 0.5], ["In", "6c", 0, 0, 0.4074], ["O", "18h", 0.156, 0.844, 0.4587], ["O", "18h", 0.1573, 0.8427, 0.0384]], "relaxed_in": "r²SCAN", "starting_structure": "a calculated one from the Alexandria database"}, "ground_state": {"method": "r²SCAN", "program": "our DFT code", "energy_above_hull_meV_per_atom": 35, "magnetic_order": "ferromagnetic"}, "notes_on_the_results": {"notes": ["Within 1.5 eV of the Fermi level the density of states, per eV and atom and averaged over about 0.1 eV, is highest (1.25) at −1.30 eV. It stays above half of that from −2.53 to −0.88 eV, which reaches beyond those 1.5 eV. Within 1.5 eV of the Fermi level it is lowest (0.000) at +1.10 eV.", "The remaining notes are on the crystal's structure and ground state.", "The Pt ions lie on a symmetry axis and, by a rough count from the net moment, may have their d level partly filled. Uniform strains that split it led to no clearly lower state, but no run started from a Jahn–Teller distortion that alternates from ion to ion. So r²SCAN could have missed a gap that needs such a distortion, or an order of the orbitals or charges.", "Spin–orbit coupling takes the ground state's density of states at the Fermi level from 0.48 to 0.33 per eV per atom.", "Spin–orbit coupling takes the ground state's largest spin moment from 0.39 to 0.26 μB."]}, "run_times": {"this_property": ["Our DFT code, r²SCAN single point with density of states, 2 runs (20 atoms, 7×7×7 k-mesh, 13×13×13 k-mesh for the density of states, spin-polarised): 1.9 to 2.3 min each on 16 vCPUs (AMD EPYC).", "Of these, the runs added for the analysis of the shells (methods run: r²SCAN) used 37 vCPU-minutes.", "Of these, the runs added for the analysis of the Fermi level (methods run: r²SCAN) used 30 vCPU-minutes.", "A calculation may also rest on runs that weren't added for it."]}}